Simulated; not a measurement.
{"title": "Ge₂H₆(g) + Cl* → GeH₃* + GeH₃Cl(g), at a surface Ge atom next to Si on Cl-covered Si(001)-2×1", "sort": "exchange with a surface group", "process": "epitaxy on Si from the vapour, or its doping, pretreatment or contamination", "equation": "Ge₂H₆(g) + Cl* → GeH₃* + GeH₃Cl(g)", "surface": "Cl-covered Si(001)-2×1: rows of dimers, eight to a cell. Each dangling bond bears Cl. The site is the two atoms of one dimer (Ge and Si), which each bear Cl. The step takes place at the first of those two atoms. In the equation, * marks a group on the surface.", "molecules": ["digermane"], "series": [{"series": "exchange with a surface group, as the reaction changes (crystal: Si; face: (001)-2×1; cover of the other sites: Cl; at a surface Ge atom next to Si)", "what_changes": "the reaction", "here": "Ge₂H₆(g) + Cl* → GeH₃* + GeH₃Cl(g)"}, {"series": "exchange with a surface group, as the site's atoms change (reaction: Ge₂H₆(g) + Cl* → GeH₃* + GeH₃Cl(g); crystal: Si; face: (001)-2×1; cover of the other sites: Cl)", "what_changes": "the site's atoms", "here": "at a surface Ge atom next to Si"}], "method": {"slab": "The slab has 7 atomic layers, and was built at the bulk's r²SCAN+rVV10 lattice constants. Its lowest two layers are held, as is the underside's ending of H. The top's reconstruction and cover were chosen, and weren't tested against others. For this record DFT relaxed all but the 64 held atoms of the slab's 160 (GeSi₁₁₁H₃₂Cl₁₆), in a periodic cell of 15.37 by 15.37 Å at 90° (2.36 nm²) that is 27.5 Å high.", "dft": "Plane-wave PAW DFT in our DFT code, with a cutoff of 510 eV (around which the plane waves fade out), the single k-point (0.25, 0.25), Gaussian smearing of 0.02 eV and a dipole correction. Each gas is one molecule in a box, at the same cutoff. Structures were converged on r²SCAN+rVV10's own forces, to 0.03 eV/Å unless a doubt says otherwise, by our optimiser, in which a learned potential only chooses the next point. Each energy is then a single point with a search for lower electronic states, magnetic ones included. The values in HSE06-D3(BJ), rev-vdW-DF2, RPBE and ωB97M-V are such single points on r²SCAN+rVV10's structures, and not those methods' own minima or saddles. RPBE has no dispersion term, so can put a state that dispersion binds, as it does a large adsorbed molecule, far too high.", "search": "Paths were searched with the potential PET-MAD (PET-MAD-S 1.6, learned from r²SCAN without spin), with D3(BJ) added. From 1 choice of reacting atoms it relaxed 112 poses with the bonds half made, tried to climb from 17 of them to saddles, and drove the bonds from 10 other starts, and found 9 paths, repeats included. 2 of the lowest paths were then tried in DFT. The record gives one that runs downhill from the gas if there is one, and otherwise the lowest, preferring those without side reactions. Each saddle has a negative curvature in DFT, and was followed down on both sides. A lower path, or another reaction altogether, may exist. Any barrier between the gas and the path's start wasn't searched for in DFT.", "zero_point_terms": "They are harmonic, from the vibrations of 13 atoms at and around the reacting bonds, with all the others held. Each is for r²SCAN+rVV10's own states, and needn't suit a method whose value is between others.", "warnings": "The optimiser's points go through the program's interface for dynamics, which can warn of a trajectory's energy whenever the search jumps to an unrelated structure. A real change of electronic state at a given structure shows against its single point, and is then listed as a doubt."}, "known_errors": ["This sort of step hasn't been checked against measurements. Where 17 of our saddles' energies from the gas were set against experiments, mostly for small molecules on silicon and metals, r²SCAN+rVV10 was off by 0.38 eV on average (70% of their mean size), and too low in 16. On the same structures the error was 0.30 eV (55%) in rev-vdW-DF2, 0.28 eV (51%) in RPBE.", "In 94 random steps of this kind, a second search with two to four times the tries found a path more than 0.1 eV lower, or one with no barrier, in 6, where barriers averaged 1.0 eV. Six slower ones hadn't ended, and neither search can find a mechanism that wasn't among its routes.", "On our structures, mostly of non-metals, VASP's single points repeated 133 of r²SCAN+rVV10's barriers to 0.008 eV on average (1% of their mean size), and 159 reaction energies to 0.012 eV (1%). A finer k-mesh moved such values by under 0.01 eV on average (under 1%), and by 0.17 eV at most.", "Energies are electronic ones, extrapolated to no smearing, with no zero-point, thermal or entropy terms and no spin–orbit coupling. They hold for this slab and coverage, and the slab's size wasn't varied for this case."], "doubts": ["Some of these results are doubtful; see the notes after them."], "reacting_bonds": {"site_and_mechanism": "the two bonds swap partners", "bonds_to_form": ["Ge161–Ge11", "Ge162–Cl159"], "bonds_to_break": ["Ge161–Ge162", "Ge11–Cl159"]}, "outcome": "Two saddles were found on the path.", "values": [{"quantity": "barrier", "definition": "The energy of saddle 2 less that of the path's start. It's the path's largest rise from a minimum to a later saddle.", "eV": {"r²SCAN+rVV10": 2.12, "HSE06-D3(BJ)": 2.1, "rev-vdW-DF2": 1.96, "RPBE": 2.88, "ωB97M-V": 2.13}, "agreement": "The slab's 4 methods with dispersion span 0.17 eV, or 8% of r²SCAN+rVV10's value.", "zero_point_term_to_add_eV": {"r²SCAN+rVV10": -0.03}}, {"quantity": "saddle's energy from the gas", "definition": "The energy of saddle 2 less that of the reactants apart. It's negative where the saddle lies below the gas's level.", "eV": {"r²SCAN+rVV10": 1.9, "HSE06-D3(BJ)": 1.79, "rev-vdW-DF2": 1.74, "RPBE": 3.04, "ωB97M-V": 1.86}, "agreement": "The slab's 4 methods with dispersion agree on the sign, and span 0.16 eV, or 8% of r²SCAN+rVV10's value. RPBE, without dispersion, has the same sign as r²SCAN+rVV10.", "zero_point_term_to_add_eV": {"r²SCAN+rVV10": -0.01}}, {"quantity": "reverse barrier", "definition": "The energy of saddle 2 less that of the path's end. It's the largest such rise on the way back from the path's end.", "eV": {"r²SCAN+rVV10": 2.1, "HSE06-D3(BJ)": 2.14, "rev-vdW-DF2": 1.88, "RPBE": 1.96, "ωB97M-V": 2.33}, "agreement": "The slab's 4 methods with dispersion span 0.45 eV, or 21% of r²SCAN+rVV10's value.", "zero_point_term_to_add_eV": {"r²SCAN+rVV10": -0.09}}, {"quantity": "largest rise", "definition": "Each method's own largest rise from one state to a later one, between the reactants and the products, among the states that it calculated. In r²SCAN+rVV10 it's from the path's start to saddle 2.", "eV": {"r²SCAN+rVV10": 2.12, "HSE06-D3(BJ)": 2.1, "rev-vdW-DF2": 1.96, "RPBE": 3.04, "ωB97M-V": 2.13}, "agreement": "The slab's 4 methods with dispersion span 0.17 eV, or 8% of r²SCAN+rVV10's value.", "zero_point_term_to_add_eV": {"r²SCAN+rVV10": -0.03}}, {"quantity": "adsorption energy", "definition": "The energy of the path's start less that of the reactants apart. It's negative where the gas binds, before it reacts. Only places near the reacting sites were searched.", "eV": {"r²SCAN+rVV10": -0.23, "HSE06-D3(BJ)": -0.31, "rev-vdW-DF2": -0.22, "RPBE": 0.15, "ωB97M-V": -0.27}, "agreement": "The slab's 4 methods with dispersion agree on the sign, and span 0.09 eV, or 39% of r²SCAN+rVV10's value. RPBE, without dispersion, has the opposite sign to r²SCAN+rVV10.", "zero_point_term_to_add_eV": {"r²SCAN+rVV10": 0.01}}, {"quantity": "reaction energy", "definition": "The energy of the products apart less that of the reactants apart. It's negative where the step releases energy. The surface after was relaxed from this path's end, and may not be in its lowest form.", "eV": {"r²SCAN+rVV10": -0.28, "HSE06-D3(BJ)": -0.37, "rev-vdW-DF2": -0.28, "RPBE": -0.11, "ωB97M-V": -0.37}, "agreement": "The slab's 4 methods with dispersion agree on the sign, and span 0.09 eV, or 32% of r²SCAN+rVV10's value. RPBE, without dispersion, has the same sign as r²SCAN+rVV10.", "zero_point_term_to_add_eV": {"r²SCAN+rVV10": 0.02}}, {"quantity": "reaction energy before anything leaves", "definition": "The energy of the path's end less that of the reactants apart.", "eV": {"r²SCAN+rVV10": -0.21, "HSE06-D3(BJ)": -0.35, "rev-vdW-DF2": -0.14, "RPBE": 1.08, "ωB97M-V": -0.47}, "agreement": "The slab's 4 methods with dispersion agree on the sign, and span 0.33 eV, or 157% of r²SCAN+rVV10's value. RPBE, without dispersion, has the opposite sign to r²SCAN+rVV10.", "zero_point_term_to_add_eV": {"r²SCAN+rVV10": 0.07}}, {"quantity": "desorption energy of what leaves", "definition": "The energy of the products apart less that of the path's end. It includes the surface's relaxation afterwards, and no barrier to it was searched for.", "eV": {"r²SCAN+rVV10": -0.08, "HSE06-D3(BJ)": -0.02, "rev-vdW-DF2": -0.14, "RPBE": -1.19, "ωB97M-V": 0.1}, "agreement": "The slab's 4 methods with dispersion disagree on the sign, and span 0.24 eV. RPBE, without dispersion, has the same sign as r²SCAN+rVV10.", "zero_point_term_to_add_eV": {"r²SCAN+rVV10": -0.05}}], "rate_constants": {"about": "log₁₀ of rates in s⁻¹ over one saddle at one site, by harmonic transition-state theory. Each takes its method's energies, and r²SCAN+rVV10's quantum vibrations of the atoms that the zero-point terms cover, with those under 50 cm⁻¹ raised to that. The spread is that of the methods with dispersion. It isn't the whole error, since tunnelling, other paths, anharmonic motion and the other atoms' entropy are left out. None is given where a barrier is too low for the theory, or from a molecule that the method binds by under 3kT. They haven't been checked against measurements, and aren't rates of growth or etching.", "tables": [{"of": "From the gas over saddle 2. It's for a free site and an ideal gas at 1 Torr, and holds while adsorbed molecules mostly desorb again. None is given where they would mostly fill the site.", "rates": [{"celsius": 400, "log10_per_second": {"r²SCAN+rVV10": -13.3, "HSE06-D3(BJ)": -12.5, "rev-vdW-DF2": -12.1, "RPBE": -21.8, "ωB97M-V": -13.0}, "spread_in_decades": 1.2}, {"celsius": 600, "log10_per_second": {"r²SCAN+rVV10": -9.9, "HSE06-D3(BJ)": -9.3, "rev-vdW-DF2": -9.0, "RPBE": -16.5, "ωB97M-V": -9.7}, "spread_in_decades": 0.9}, {"celsius": 800, "log10_per_second": {"r²SCAN+rVV10": -7.7, "HSE06-D3(BJ)": -7.2, "rev-vdW-DF2": -7.0, "RPBE": -13.1, "ωB97M-V": -7.5}, "spread_in_decades": 0.7}, {"celsius": 1000, "log10_per_second": {"r²SCAN+rVV10": -6.2, "HSE06-D3(BJ)": -5.8, "rev-vdW-DF2": -5.6, "RPBE": -10.7, "ωB97M-V": -6.0}, "spread_in_decades": 0.6}]}, {"of": "From the path's start over saddle 2. The molecule can desorb instead, so this doesn't rank gases by how readily they react.", "rates": [{"celsius": 400, "log10_per_second": {"r²SCAN+rVV10": -4.3, "HSE06-D3(BJ)": -4.1, "rev-vdW-DF2": -3.0, "RPBE": null, "ωB97M-V": -4.3}, "spread_in_decades": 1.3}, {"celsius": 600, "log10_per_second": {"r²SCAN+rVV10": null, "HSE06-D3(BJ)": -0.5, "rev-vdW-DF2": null, "RPBE": null, "ωB97M-V": -0.7}}, {"celsius": 800, "log10_per_second": {"r²SCAN+rVV10": null, "HSE06-D3(BJ)": 1.7, "rev-vdW-DF2": null, "RPBE": null, "ωB97M-V": null}}]}]}, "states": {"about": "All of these are r²SCAN+rVV10's, unless a key names another method. An atom's number is its place in the cell, and a bonded neighbour is any atom within about 1.3 times the sum of the covalent radii, which at a saddle can be a mere contact. Energies count from the surface before the step, with any arriving gas far away. An imaginary wavenumber is from DFT's curvature along a direction that the optimiser's model gave, so its size is a lower limit. Stiff vibrations are the harmonic ones above 1300 cm⁻¹, of the atoms around the reacting bonds alone. Bader's charges are left out where their basins were doubtful, and on a slab with covalent bonds between like atoms, where their signs can mislead. Löwdin's are on another scale, and are too positive by the electrons that their orbitals miss, as their mean shows. A slab's gap and edges are those of the whole thin slab at its k-points, surface states and underside included, so they aren't the material's own. Those points omit Γ, so they can overstate even the slab's gap, and serve only to compare states. Where a molecule has no bound empty level, its LUMO is a state of its box. The dipole is the whole cell's, and is positive where its positive end is on top.", "in_order": [{"state": "the surface before the step", "is": "a minimum", "lengths_Å": {"Ge11–Cl159": 2.16}, "bonded_neighbours_Å": {"Ge11": "Cl159 2.16, Si23 2.40, Si27 2.40, Si12 2.46", "Cl159": "Ge11 2.16"}, "loewdin_charges_e": {"Ge11": 0.25, "Cl159": -0.22, "mean of all atoms": 0.04}, "gap_eV": {"r²SCAN+rVV10": 1.84, "HSE06-D3(BJ)": 2.31}, "band_edges_from_the_vacuum_eV": {"r²SCAN+rVV10": {"highest_filled": -6.41, "lowest_empty": -4.57}, "HSE06-D3(BJ)": {"highest_filled": -6.75, "lowest_empty": -4.44}}, "dipole_e_Å": -1.24}, {"state": "the arriving gas", "is": "a molecule of Ge₂H₆", "lengths_Å": {"Ge161–Ge162": 2.4}, "stiff_vibrations_per_cm": [2136, 2141, 2145, 2146, 2155, 2156], "bonded_neighbours_Å": {"Ge161": "H168 1.52, H167 1.52, H166 1.52, Ge162 2.40", "Ge162": "H164 1.52, H165 1.52, H163 1.52, Ge161 2.40"}, "loewdin_charges_e": {"Ge161": 0.28, "Ge162": 0.28, "mean of all atoms": 0.04}, "homo_lumo_gap_eV": {"r²SCAN+rVV10": 6.99, "HSE06-D3(BJ)": 7.16}}, {"state": "the path's start", "is": "a minimum", "energy_eV": -0.23, "lengths_Å": {"Ge161–Ge11": 5.46, "Ge162–Cl159": 3.76, "Ge161–Ge162": 2.4, "Ge11–Cl159": 2.17}, "stiff_vibrations_per_cm": [2127, 2132, 2139, 2141, 2148, 2169], "bonded_neighbours_Å": {"Ge11": "Cl159 2.17, Si27 2.39, Si23 2.40, Si12 2.46", "Cl159": "Ge11 2.17", "Ge161": "H167 1.52, H168 1.52, H166 1.53, Ge162 2.40", "Ge162": "H165 1.52, H163 1.53, H164 1.53, Ge161 2.40"}, "loewdin_charges_e": {"Ge11": 0.24, "Cl159": -0.22, "Ge161": 0.27, "Ge162": 0.27, "mean of all atoms": 0.04}, "gap_eV": {"r²SCAN+rVV10": 1.84, "HSE06-D3(BJ)": 2.31}, "dipole_e_Å": -1.28}, {"state": "saddle 1", "is": "a saddle", "energy_eV": 0.92, "lengths_Å": {"Ge161–Ge11": 3.31, "Ge162–Cl159": 3.67, "Ge161–Ge162": 2.4, "Ge11–Cl159": 2.87}, "angles_deg": {"Ge162–Ge161–Ge11": 115, "Cl159–Ge11–Ge161": 70, "Ge161–Ge162–Cl159": 68, "Ge11–Cl159–Ge162": 95}, "imaginary_wavenumber_per_cm": 99, "stiff_vibrations_per_cm": [1714, 2128, 2143, 2171, 2187, 2206], "bonded_neighbours_Å": {"Ge11": "H167 1.80, Si27 2.36, Si23 2.38, Si12 2.45", "Cl159": "Si27 2.68", "Ge161": "H168 1.52, H166 1.52, H167 1.62, Ge162 2.40", "Ge162": "H165 1.51, H163 1.51, H164 1.53, Ge161 2.40"}, "loewdin_charges_e": {"Ge11": 0.21, "Cl159": -0.48, "Ge161": 0.4, "Ge162": 0.32, "mean of all atoms": 0.04}, "gap_eV": {"r²SCAN+rVV10": 1.42, "HSE06-D3(BJ)": 1.91}, "dipole_e_Å": -0.71, "other_bonds_since_the_reactants": "Ge11–H167 and Si27–Cl159 formed"}, {"state": "intermediate 1", "is": "a minimum", "energy_eV": 0.79, "lengths_Å": {"Ge161–Ge11": 3.19, "Ge162–Cl159": 4.04, "Ge161–Ge162": 2.4, "Ge11–Cl159": 3.28}, "other_bonds_since_the_reactants": "Ge11–H167 and Si27–Cl159 formed"}, {"state": "saddle 2", "is": "a saddle", "energy_eV": 1.9, "lengths_Å": {"Ge161–Ge11": 2.94, "Ge162–Cl159": 2.47, "Ge161–Ge162": 2.71, "Ge11–Cl159": 3.52}, "angles_deg": {"Ge162–Ge161–Ge11": 118, "Cl159–Ge11–Ge161": 58, "Ge161–Ge162–Cl159": 75, "Ge11–Cl159–Ge162": 107}, "imaginary_wavenumber_per_cm": 196, "stiff_vibrations_per_cm": [1514, 2001, 2043, 2074, 2114, 2125], "bonded_neighbours_Å": {"Ge11": "H167 1.69, Si27 2.39, Si23 2.39, Si12 2.45, Ge161 2.94", "Cl159": "Ge162 2.47", "Ge161": "H168 1.55, H166 1.55, H167 1.68, Ge162 2.71, Ge11 2.94", "Ge162": "H165 1.53, H163 1.53, H164 1.53, Cl159 2.47, Ge161 2.71"}, "loewdin_charges_e": {"Ge11": 0.12, "Cl159": -0.39, "Ge161": 0.26, "Ge162": 0.49, "mean of all atoms": 0.04}, "gap_eV": {"r²SCAN+rVV10": 1.75, "HSE06-D3(BJ)": 2.18}, "dipole_e_Å": -0.85, "other_bonds_since_the_reactants": "Ge11–H167 formed"}, {"state": "the path's end", "is": "a minimum", "energy_eV": -0.21, "lengths_Å": {"Ge161–Ge11": 2.43, "Ge162–Cl159": 2.19, "Ge161–Ge162": 3.99, "Ge11–Cl159": 3.62}, "stiff_vibrations_per_cm": [2137, 2158, 2170, 2176, 2198, 2212], "bonded_neighbours_Å": {"Ge11": "Si23 2.40, Si27 2.41, Si12 2.45, Ge161 2.43", "Cl159": "Ge162 2.19", "Ge161": "H167 1.52, H166 1.52, H168 1.52, Ge11 2.43", "Ge162": "H165 1.51, H164 1.52, H163 1.52, Cl159 2.19"}, "loewdin_charges_e": {"Ge11": -0.07, "Cl159": -0.27, "Ge161": 0.3, "Ge162": 0.61, "mean of all atoms": 0.04}, "gap_eV": {"r²SCAN+rVV10": 1.85, "HSE06-D3(BJ)": 2.32}, "dipole_e_Å": -0.67}, {"state": "the surface after the step", "is": "a minimum", "lengths_Å": {"Ge161–Ge11": 2.43}, "stiff_vibrations_per_cm": [2155, 2176, 2186], "bonded_neighbours_Å": {"Ge11": "Si23 2.41, Si27 2.41, Si12 2.45, Ge161 2.43", "Ge161": "H167 1.52, H168 1.52, H166 1.52, Ge11 2.43"}, "loewdin_charges_e": {"Ge11": -0.08, "Ge161": 0.32, "mean of all atoms": 0.04}, "gap_eV": {"r²SCAN+rVV10": 1.85, "HSE06-D3(BJ)": 2.31}, "band_edges_from_the_vacuum_eV": {"r²SCAN+rVV10": {"highest_filled": -6.25, "lowest_empty": -4.41}, "HSE06-D3(BJ)": {"highest_filled": -6.58, "lowest_empty": -4.27}}, "dipole_e_Å": -1.02}, {"state": "the leaving gas", "is": "a molecule of GeH₃Cl", "lengths_Å": {"Ge162–Cl159": 2.15}, "stiff_vibrations_per_cm": [2167, 2183, 2184], "bonded_neighbours_Å": {"Cl159": "Ge162 2.15", "Ge162": "H165 1.52, H163 1.52, H164 1.52, Cl159 2.15"}, "loewdin_charges_e": {"Cl159": -0.29, "Ge162": 0.65, "mean of all atoms": 0.05}, "homo_lumo_gap_eV": {"r²SCAN+rVV10": 6.65, "HSE06-D3(BJ)": 7.32}}]}, "structures": {"about": "Positions in Å of the reacting groups and the atoms that hold them, with the vacuum along +z. The slab is periodic in its plane, so two bonded atoms may be printed a cell apart. The minima and saddles are r²SCAN+rVV10's.", "the path's start": "Ge11 8.41 7.69 14.97; Si12 10.87 7.69 15.00; Si23 7.77 5.73 13.76; Si27 7.77 9.65 13.75; Cl159 7.64 7.71 17.00; Ge161 8.99 5.96 20.12; Ge162 6.59 5.96 20.15; H163 6.02 4.78 19.38; H164 6.10 5.86 21.60; H165 6.03 7.24 19.55; H166 9.52 4.91 21.09; H167 9.54 5.65 18.73; H168 9.52 7.32 20.56", "saddle 1": "Ge11 8.52 7.65 14.89; Si12 10.98 7.67 14.94; Si23 7.77 5.70 13.74; Si27 7.70 9.62 13.88; Cl159 6.08 8.79 15.86; Ge161 8.45 7.52 18.19; Ge162 6.27 7.14 19.13; H163 5.59 6.02 18.37; H164 6.55 6.70 20.57; H165 5.48 8.43 19.11; H166 9.52 6.54 18.63; H167 8.32 7.18 16.61; H168 8.97 8.95 18.19", "saddle 2": "Ge11 8.51 7.64 14.94; Si12 10.96 7.66 14.94; Si23 7.79 5.72 13.72; Si27 7.76 9.65 13.89; Cl159 5.83 9.48 16.28; Ge161 8.17 8.03 17.83; Ge162 5.84 9.09 18.72; H163 5.54 7.74 19.38; H164 6.78 9.97 19.54; H165 4.51 9.83 18.64; H166 9.18 6.93 18.26; H167 7.68 7.34 16.38; H168 9.09 9.14 17.27", "the path's end": "Ge11 8.45 7.64 15.12; Si12 10.89 7.68 14.94; Si23 7.80 5.76 13.78; Si27 7.80 9.61 13.89; Cl159 5.79 9.53 16.68; Ge161 8.15 7.32 17.50; Ge162 5.36 9.85 18.80; H163 6.17 8.78 19.51; H164 5.83 11.26 19.10; H165 3.87 9.65 18.97; H166 9.18 6.26 17.90; H167 6.75 6.84 17.82; H168 8.47 8.63 18.20"}, "notes_on_the_results": {"doubts": ["The products apart lie below the path's end, so the surface or the molecule has rearranged, and the desorption energy is no plain binding energy.", "Another proposed path, which might be lower, came to nothing in DFT. A fragment took another site first."]}, "run_times": ["relaxations with the learned potential PET-MAD and D3(BJ) (160 atoms): 21 s on 8 vCPUs (Intel Xeon).", "search for the step's paths with the learned potential PET-MAD and D3(BJ) (168 atoms): 6,032 s on 16 vCPUs (AMD EPYC).", "r²SCAN+rVV10 relaxation in our DFT code, with the learned potential PET-MAD choosing the steps, 4 runs (160 to 168 atoms): 72 to 142 s each on 16 vCPUs (AMD EPYC).", "r²SCAN+rVV10 single point in our DFT code, with a search for lower electronic states, 9 runs (160 to 168 atoms): 97 to 192 s each on 16 vCPUs (AMD EPYC).", "r²SCAN+rVV10 relaxation of a molecule in our DFT code, with the learned potential PET-MAD choosing the steps, 2 runs (5 to 8 atoms): 14 to 21 s each on 8 vCPUs (AMD EPYC).", "r²SCAN+rVV10 single point of a molecule in our DFT code, with a search for lower electronic states, 2 runs (5 to 8 atoms): 18 to 20 s each on 8 vCPUs (AMD EPYC).", "r²SCAN+rVV10 search for saddles and their ends in our DFT code, with the learned potential PET-MAD choosing the steps (168 atoms): 5,031 s on 16 vCPUs (AMD EPYC).", "rev-vdW-DF2 single point of a molecule in our DFT code, with a search for lower electronic states, 2 runs (5 to 8 atoms): 13 to 14 s each on 8 vCPUs (AMD EPYC).", "RPBE single point of a molecule in our DFT code, with a search for lower electronic states, 2 runs (5 to 8 atoms): 6 to 8 s each on 8 vCPUs (AMD EPYC).", "HSE06-D3(BJ) single point of a molecule in our DFT code, with a search for lower electronic states, 2 runs (5 to 8 atoms): 16 to 18 s each on 8 vCPUs (AMD EPYC).", "ωB97M-V single point of a molecule in our DFT code, with a search for lower electronic states, 2 runs (5 to 8 atoms): 39 to 41 s each on 8 vCPUs (AMD EPYC).", "rev-vdW-DF2 single point in our DFT code, with a search for lower electronic states (160 atoms): 65 s on 16 vCPUs (AMD EPYC).", "RPBE single point in our DFT code, with a search for lower electronic states (160 atoms): 53 s on 16 vCPUs (AMD EPYC).", "HSE06-D3(BJ) single point in our DFT code, with a search for lower electronic states (160 atoms): 21 s on one H200.", "ωB97M-V single point in our DFT code, with a search for lower electronic states (160 atoms): 74 s on one H200.", "rev-vdW-DF2 single points on 5 structures in our DFT code, with a search for lower electronic states (168 atoms): 653 s on 16 vCPUs (AMD EPYC).", "RPBE single points on 5 structures in our DFT code, with a search for lower electronic states (168 atoms): 353 s on 16 vCPUs (AMD EPYC).", "HSE06-D3(BJ) single points on 5 structures in our DFT code, with a search for lower electronic states (168 atoms): 135 s on one H200.", "ωB97M-V single points on 5 structures in our DFT code, with a search for lower electronic states (168 atoms): 367 s on one H200.", "r²SCAN+rVV10 force constants by finite differences in our DFT code, 6 runs (160 to 168 atoms): 378 to 2,140 s each on 16 vCPUs (AMD EPYC).", "r²SCAN+rVV10 force constants by finite differences in our DFT code, 2 runs (5 to 8 atoms): 67 to 106 s each on 8 vCPUs (AMD EPYC)."]}